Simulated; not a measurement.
{"fragment": "SiClF", "formula": "SiClF", "face": "tetragonal MoSi₂(112)", "about": "Part of a network of reactions for the thermal atomic layer deposition of MoSi2 on itself. The slab was cut from the crystal at rev-vdW-DF2's lattice (a = 3.215, c = 7.867 Å), and is 8.3 Å thick, with its lowest 57% of atoms held and Si outermost. In rev-vdW-DF2 it had the lowest surface energy of 19 endings of 9 low-index faces that aren't polar, each in its smallest cell, at chemical potentials midway between those of the film's equilibria with its two neighbouring solids. In rev-vdW-DF2's tests of this slab with Cl, CO and an adatom, a finer k-mesh than the energies' moved an energy of adsorption by up to 0.02 eV (1.8%), a wider cell (where the site was the same) by 0.03 eV (2.3%), and more held layers by 0.09 eV (7.4%), where the percentages are of those energies' mean size. Its outer atoms shift off their symmetric places, in patterns that lie within 0.02 eV a cell of one another. The film is taken to be this form of the crystal, though it may grow in another, or be amorphous.", "method": "Plane-wave PAW DFT. rev-vdW-DF2 made the structures and vibrations, from starts that learned potentials proposed, and r²SCAN+rVV10, optB88-vdW and RPBE are single points on those structures. optB88-vdW is close kin to rev-vdW-DF2, so their agreement shows little, and RPBE has no dispersion, so it binds large fragments too weakly. A star marks what is adsorbed. Each fragment is alone in its cell on a clean face, where a film that grows is crowded and rough. Energies are electronic, with no zero-point energy unless they say so. The slab is Mo24Si60, with its lowest 48 atoms held, in a cell of 1.24 nm² by 25 Å, with a dipole correction. Its k-mesh is 2×2 shifted for structures and 3×3 for energies, which are extrapolated from a Gaussian smearing of 0.2 eV. Each energy had a search for lower electronic states. rev-vdW-DF2's also tested for a magnet, and the other methods have spin only where it found one. Free molecules and solids were relaxed in rev-vdW-DF2 too, in cells and meshes of their own, and each method has one cutoff for them and the slab. Atoms count as bonded within 1.22 times the sum of their covalent radii plus 0.1 Å, and hollows of different stacking aren't told apart. Wavenumbers are with the slab held still, so by the reduced mass the stretch of a bond to one of its atoms is too low, by up to about half where that atom is much the lighter.", "search": "The learned potential PET-MAD relaxed 112 starts, which were made by docking it at random sites. It then tried 64 changes to the lowest. Another learned potential relaxed 144 more starts. DFT relaxed 5 of the proposed structures.", "known_errors": ["Against 9 binding energies of H, O and small molecules on Ru, Rh and Ir, derived from measurements, the mean absolute error was 0.33 eV (29% of the mean size) in rev-vdW-DF2, 0.49 (43%) in r²SCAN+rVV10, 0.33 (29%) in optB88-vdW and 0.29 (25%) in RPBE. In rev-vdW-DF2, all of them were too strong. RPBE's error is mostly that of NH₃ and two alkanes, which it binds too weakly or not at all. In rev-vdW-DF2, 7 differences between them of over 0.2 eV (0.61 on average) were 25% off, and 100% had the right sign. So rev-vdW-DF2 missed our pass mark (0.2 eV and 25%, with differences under 50% off and 85% right in sign). Trends between faces are barely tested. No measured case had a halogen, a precursor or a large ligand, or was on Mo or a compound.", "A random 75 early fragments were searched again, about three times as hard and from another seed. In rev-vdW-DF2 that found a state over 0.1 eV lower (3% of a mean formation energy) in 6 of them, by at most 0.8 eV. The larger ones among them had had about 50 to 65 starts on PET-MAD, where later ones have 112."], "first_starts_that_became_something_else_on_PET-MAD": {"SiCl* + F*": 13, "SiF* + Cl*": 9, "Cl* + F* + Si*": 1}, "formation_energy_eV": {"reaction": "HF(g) + SiH4(g) + HCl(g) → SiClF* + 3 H2(g)", "rev-vdW-DF2": -2.6, "r²SCAN+rVV10": -2.74, "optB88-vdW": -2.65, "RPBE": -1.86, "range": "0.88 eV, 36% of their mean size (0.14 eV without RPBE)", "signs": "agree"}, "in_rev-vdW-DF2": {"bonded": "Si to 1 Mo and 1 Si", "bonds_to_the_slab_Å": {"Si2–Si(s)": [2.29], "Si2–Mo(s)": [2.51]}, "own_bonds_Å": {"F1–Si2": 1.62, "Si2–Cl3": 2.09}, "bader_charge_e": -0.08, "bader_charges_e": {"F1": -0.86, "Si2": 1.53, "Cl3": -0.74}, "work_function_eV": {"clean": 4.58, "with_it": 4.94}, "d_band_centre_of_the_bonded_atoms_when_clean_eV": -0.28, "largest_move_of_a_slab_atom_Å": 0.3, "wavenumbers_cm-1": "31 72 119 127 185 267 306 511 812", "poses_and_their_eV_above_it_on_the_structures_mesh": [["Si to 1 Mo and 1 Si", 0.0], ["Si to 1 Mo and 1 Si", 0.02], ["Si to 2 Si", 0.08]], "structure_Å": "F1 0.00 0.00 2.25; Si2 0.91 -1.00 1.35; Cl3 2.33 -1.68 2.72; Mo(s) 1.34 -0.66 -1.10; Si(s) -0.22 -2.60 0.18"}, "run_times": ["a search for a fragment's poses with the learned potential PET-MAD (87 atoms): 388 s on 16 vCPUs (AMD EPYC).", "relaxations with a learned potential, and not DFT (87 atoms): 23 s on one shared H100.", "rev-vdW-DF2 relaxation of a slab, 6 runs (84 to 87 atoms): 23 to 133 s each on 16 vCPUs (AMD EPYC).", "rev-vdW-DF2 single point on a slab, with a search for lower electronic states, 3 runs (84 to 87 atoms): 16 to 338 s each on 16 vCPUs (AMD EPYC, Intel Xeon).", "r²SCAN+rVV10 single point on a slab, with a search for lower electronic states, 2 runs (84 to 87 atoms): 92 to 180 s each on 16 vCPUs (AMD EPYC).", "optB88-vdW single point on a slab, with a search for lower electronic states, 2 runs (84 to 87 atoms): 29 to 49 s each on 16 vCPUs (AMD EPYC).", "RPBE single point on a slab, with a search for lower electronic states, 2 runs (84 to 87 atoms): 30 to 41 s each on 16 vCPUs (AMD EPYC).", "rev-vdW-DF2 force constants of an adsorbate by finite differences in the DFT code (87 atoms): 243 s on 16 vCPUs (AMD EPYC)."]}